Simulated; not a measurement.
{"material": "NiSi₂ on 6H-SiC(000-1)", "family": "contacts to silicon carbide", "design": {"semiconductor": "6H-SiC", "face": "(000-1)", "contact": "NiSi2"}, "name": "NiSi₂ on 6H-SiC(000-1)", "semiconductor": "6H-SiC", "semiconductor_face": "(000-1)", "contact": "NiSi2", "contact_structure": "fluorite type", "contact_space_group": "Fm-3m", "spin": "none, so any magnetic order is left out", "terminating_element": null, "segregated_element": null, "method": "Periodic cells of alternating semiconductor and contact, each with two interfaces and its own orientation of the contact, which takes the strain. The learned potential PET-MAD chose each cell's endings and arrangement. Our DFT code then relaxed all but the semiconductor's middle in r²SCAN (PAW, 480 eV). A barrier joins r²SCAN's Fermi level to the bulk's HSE06 band edges through the electrostatic potential in that middle, with spin–orbit coupling in the valence edge. It is the named face's, and the interface energy is the mean of that face's and the opposite one's. The interface energy is against the bulk semiconductor and the strained contact, whose strain energy is the learned potential's, at the chemical potentials given, which are in the middle of any range that is left free, and against the pure element for any added atoms. That with no reservoir has each cell at the potentials that favour it least, of those that the two crystals allow. A relaxation has settled once its forces are under 0.12 eV/Å and the next step promises under 0.03 eV, or once they are under 0.35 eV/Å and two steps have gained under 0.03 eV.", "check_against_measurements": {"summary": "This method failed its comparison with measurements on such contacts. Against 8 published barriers of cleanly laid or reacted contacts on bare 6H-SiC, it was 0.39 eV off (root mean square), and 0.18 eV too high on average. Seven more, on oxygen-covered 3C-SiC, were 0.71 eV too low. Over all 15, the difference between two contacts was 0.51 eV off, which is worse than the 0.41 eV of predicting none, and had the right sign in only 12 of 23 pairs that differ by 0.2 eV or more. Most compounds, and interface energies, are unchecked. The calculated gaps are 0.11 to 0.14 eV under the measured ones in Hara's thesis (Kyoto University). So these values are this method's, and aren't known to be a real contact's.", "properties": {}}, "notes": ["on this polar face the barrier is rough, as the potential's slope in the semiconductor's middle is followed in a straight line to the face", "every interface is clean and at 0 K; the search lets the outer 3 to 4 Å of each crystal mix, which for a reactive metal can take up most or all of the contact, as that may be only 11 Å thick", "the search is short and can miss the lowest arrangement, and the barriers have no image lowering or band bending", "the k-mesh is shifted to leave out the zone's centre, so states at a band's very edge aren't sampled; a negative barrier means that the Fermi level lies in the band, and its size is rough", "VASP supplied the band edges' small steps from the k-mesh to the true extrema, and the spin–orbit shift", "the search could add or remove outer atoms, so the element that meets the contact needn't be the one that usually ends this face"], "electron_barrier_eV": 1.08, "hole_barrier_eV": 1.83, "hse06_band_gap_eV": 2.91, "interface_energy_J_per_m2": 1.59, "interface_energy_with_no_reservoir_J_per_m2": 1.6, "values_are": "means over the cells", "cells_without_a_result": 0, "barrier_standard_error_eV": 0.19, "barrier_standard_error_is": "from the 0.27 eV by which such a contact's cells usually scatter", "chemical_potentials_against_the_elements_eV": {"Si": -0.26, "C": -0.45, "Ni": -0.53}, "cells": [{"contact_face": "(100)", "contact_strains_percent": [2.8, -1.1], "area_angstrom2": 73.8, "formula": "C72Ni30Si131", "electron_barrier_eV": 1.25, "hole_barrier_eV": 1.65, "interface_energy_J_per_m2": 1.65, "rough_electron_barrier_at_the_opposite_face_eV": 0.65, "k_mesh": [6, 2, 1], "largest_force_eV_per_angstrom": 0.074, "relaxation_settled": true, "thickest_mixed_layer_angstrom": 0.0, "contact_atoms": 80, "contact_atoms_over_3.6_angstrom_from_the_semiconductors": 50, "structure_from_the_learned_potential": {"lattice_angstrom": [[4.615, 2.664, 0.0], [-9.23, 10.658, 0.0], [1.573, 1.136, 36.255]], "species": ["Ni", "Ni", "Ni", "Ni", "Ni", "Si", "Si", "Si", "Si", "Si", "Si", "Si", "Si", "Si", "Si", "Ni", "Ni", "Ni", "Ni", "Ni", "Si", "Si", "Si", "Si", "Si", "Si", "Si", "Si", "Si", "C", "C", "C", "C", "C", "C", "C", "C", "C", "Si", "Si", "Si", "Si", "Si", "Si", "Si", "Si", "Si", "C", "C", "C", "C", "C", "C", "C", "C", "C", "Si", "Si", "Si", "Si", "Si", "Si", "Si", "Si", "Si", "C", "C", "C", "C", "C", "C", "C", "C", "C", "Si", "Si", "Si", "Si", "Si", "Si", "Si", "Si", "Si", "C", "C", "C", "C", "C", "C", "C", "C", "C", "Si", "Si", "Si", "Si", "Si", "Si", "Si", "Si", "Si", "C", "C", "C", "C", "C", "C", "C", "C", "C", "Si", "Si", "Si", "Si", "Si", "Si", "Si", "Si", "Si", "C", "C", "C", "C", "C", "C", "C", "C", "C", "Si", "Si", "Si", "Si", "Si", "Si", "Si", "Si", "Si", "C", "C", "C", "C", "C", "C", "C", "C", "C", "Si", "Si", "Si", "Si", "Si", "Si", "Si", "Si", "Si", "C", "C", "C", "C", "C", "C", "C", "C", "C", "Si", "Si", "Si", "Si", "Si", "Si", "Si", "Si", "Si", "Ni", "Ni", "Ni", "Ni", "Ni", "Si", "Si", "Si", "Si", "Si", "Si", "Si", "Si", "Si", "Si", "Ni", "Ni", "Ni", "Ni", "Ni", "Si", "Si", "Si", "Si", "Si", "Si", "Si", "Si", "Si", "Si", "Ni", "Ni", "Ni", "Ni", "Ni", "Si", "Si", "Si", "Si", "Si", "Si", "Si", "Si", "Si", "Si", "Ni", "Ni", "Ni", "Ni", "Ni", "Si", "Si", "Si", "Si", "Si", "Si", "Si", "Si", "Si", "Si"], "cartesian_positions_angstrom": [[-0.522, 5.011, -14.633], [-6.992, 10.859, -14.644], [-4.23, 6.092, -14.588], [-3.304, 9.797, -14.644], [3.176, 3.922, -14.582], [-7.451, 9.011, -13.31], [-2.355, 5.517, -13.23], [-5.131, 10.331, -13.306], [-0.002, 6.858, -13.238], [-0.999, 3.17, -13.222], [1.336, 4.539, -13.229], [2.801, 1.993, -13.191], [0.398, 0.686, -13.18], [-1.475, 9.392, -13.191], [-3.804, 7.96, -13.177], [0.908, 2.619, -12.24], [-1.873, 7.437, -12.238], [-5.673, 8.614, -11.99], [-2.811, 3.697, -11.94], [-4.588, 12.07, -11.98], [1.492, 4.362, -10.457], [2.98, 1.846, -10.456], [-0.089, 7.104, -10.457], [-4.589, 9.766, -10.358], [-1.525, 9.655, -10.448], [-3.059, 7.118, -10.364], [0.017, 1.793, -10.362], [-7.687, 9.798, -10.346], [-1.56, 4.43, -10.244], [-6.162, 8.859, -9.836], [-1.551, 6.191, -9.693], [1.467, 6.177, -9.81], [-4.644, 11.553, -9.83], [3.069, 3.582, -9.797], [-4.593, 6.196, -9.795], [-3.078, 8.898, -9.735], [-7.682, 11.542, -9.73], [-0.03, 3.56, -9.69], [3.07, 3.564, -7.881], [1.519, 6.207, -7.88], [-4.624, 11.563, -7.892], [-6.144, 8.868, -7.892], [-1.537, 6.216, -7.82], [-4.61, 6.206, -7.881], [-3.075, 8.893, -7.853], [-7.682, 11.546, -7.85], [-0.002, 3.558, -7.818], [-3.083, 5.316, -7.255], [-3.081, 10.676, -7.274], [-6.141, 10.647, -7.272], [0.002, 5.332, -7.223], [-4.613, 7.987, -7.268], [4.61, 2.671, -7.268], [-1.553, 2.667, -7.255], [-1.537, 8.002, -7.246], [1.546, 2.664, -7.245], [-6.146, 10.653, -5.354], [-4.614, 7.992, -5.354], [-3.077, 10.667, -5.356], [-3.079, 5.325, -5.346], [-1.536, 7.999, -5.344], [-1.544, 2.664, -5.346], [0.004, 5.331, -5.33], [-0.002, 0.001, -5.354], [1.544, 2.664, -5.344], [1.542, 0.884, -4.731], [-6.151, 8.879, -4.73], [-4.615, 11.548, -4.73], [-4.613, 6.219, -4.724], [-3.079, 8.887, -4.732], [1.54, 6.218, -4.716], [-1.541, 6.219, -4.724], [3.079, 3.553, -4.723], [0.0, 3.548, -4.723], [1.538, 0.888, -2.831], [-6.153, 8.882, -2.831], [-4.615, 11.546, -2.831], [-4.615, 6.217, -2.831], [-3.077, 8.882, -2.831], [1.538, 6.217, -2.831], [-1.538, 6.217, -2.831], [3.077, 3.553, -2.831], [0.0, 3.553, -2.831], [0.0, 1.776, -2.204], [-7.692, 9.77, -2.204], [-6.153, 12.434, -2.204], [-1.538, 9.77, -2.204], [-4.615, 9.77, -2.204], [0.0, 7.105, -2.204], [-3.077, 7.105, -2.204], [1.538, 4.441, -2.204], [-1.538, 4.441, -2.204], [0.0, 1.776, -0.317], [-7.692, 9.77, -0.317], [-6.153, 12.434, -0.317], [-1.538, 9.77, -0.317], [-4.615, 9.77, -0.317], [0.0, 7.105, -0.317], [-3.077, 7.105, -0.317], [1.538, 4.441, -0.317], [-1.538, 4.441, -0.317], [-6.153, 10.658, 0.307], [-4.615, 7.993, 0.307], [-3.077, 10.658, 0.307], [-3.077, 5.329, 0.307], [-1.538, 7.993, 0.307], [-1.538, 2.664, 0.307], [0.0, 5.329, 0.307], [0.0, 0.0, 0.307], [1.538, 2.664, 0.307], [-6.153, 10.658, 2.2], [-4.615, 7.993, 2.2], [-3.077, 10.658, 2.2], [-3.077, 5.329, 2.2], [-1.538, 7.993, 2.2], [-1.538, 2.664, 2.2], [0.0, 5.329, 2.2], [0.0, 0.0, 2.2], [1.538, 2.664, 2.2], [0.0, 1.776, 2.831], [-7.692, 9.77, 2.831], [-6.153, 12.434, 2.831], [-1.538, 9.77, 2.831], [-4.615, 9.77, 2.831], [0.0, 7.105, 2.831], [-3.077, 7.105, 2.831], [1.538, 4.441, 2.831], [-1.538, 4.441, 2.831], [0.001, 1.772, 4.718], [-7.694, 9.76, 4.716], [-6.154, 12.447, 4.719], [-1.543, 9.763, 4.712], [-4.625, 9.767, 4.722], [0.002, 7.105, 4.715], [-3.08, 7.105, 4.708], [1.543, 4.443, 4.726], [-1.526, 4.431, 4.717], [1.545, 0.884, 5.326], [-6.161, 8.863, 5.354], [-4.628, 11.551, 5.354], [-4.615, 6.222, 5.339], [-3.085, 8.881, 5.347], [1.548, 6.225, 5.348], [-1.544, 6.209, 5.323], [3.077, 3.567, 5.381], [0.018, 3.532, 5.366], [-7.671, 11.526, 7.196], [-1.545, 6.205, 7.201], [-3.068, 3.572, 7.235], [-4.623, 6.225, 7.223], [-3.092, 8.876, 7.237], [-6.171, 8.842, 7.244], [-4.645, 11.555, 7.244], [0.04, 3.526, 7.269], [3.089, 3.592, 7.292], [0.026, 5.312, 7.77], [-1.544, 7.985, 7.796], [-6.164, 10.599, 7.843], [0.01, 0.04, 7.853], [-3.129, 10.662, 7.869], [-3.093, 5.346, 7.881], [-4.617, 7.982, 7.892], [1.614, 2.62, 7.915], [-1.538, 2.715, 7.93], [-0.335, 5.372, 9.592], [-1.193, 7.662, 9.61], [0.295, 0.21, 9.718], [-6.432, 10.409, 9.72], [-3.492, 10.547, 9.735], [1.842, 2.119, 9.77], [-1.523, 3.264, 9.788], [-4.443, 8.293, 9.781], [-3.46, 5.425, 9.777], [-5.42, 12.041, 10.965], [-6.379, 8.439, 11.062], [1.15, 6.129, 11.108], [-2.771, 7.231, 11.1], [0.103, 2.292, 11.13], [-2.188, 9.13, 12.266], [0.598, 4.254, 12.295], [-0.815, 6.681, 12.342], [-3.598, 11.499, 12.37], [-4.573, 7.794, 12.362], [-5.893, 10.22, 12.386], [-1.697, 2.886, 12.389], [-0.353, 0.501, 12.402], [-3.109, 5.357, 12.379], [1.97, 1.896, 12.405], [-1.246, 4.795, 13.717], [-4.043, 9.641, 13.724], [-4.977, 5.892, 13.714], [-7.73, 10.684, 13.761], [2.428, 3.714, 13.762], [1.955, 1.876, 15.067], [-3.568, 11.477, 15.039], [-0.802, 6.676, 15.002], [-1.721, 2.94, 15.028], [-4.497, 7.756, 15.01], [0.584, 4.274, 15.021], [-0.341, 0.546, 15.053], [-2.195, 9.08, 15.002], [-3.111, 5.343, 15.004], [-5.879, 10.147, 15.04], [1.043, 6.148, 16.352], [0.111, 2.419, 16.382], [-6.336, 8.272, 16.359], [-2.647, 7.205, 16.343], [-5.416, 12.004, 16.378], [-0.347, 0.55, 17.701], [-5.878, 10.135, 17.684], [-3.105, 5.345, 17.681], [0.578, 4.29, 17.69], [-2.184, 9.067, 17.672], [-1.732, 2.955, 17.697], [1.964, 1.883, 17.699], [-4.489, 7.733, 17.677], [-0.801, 6.674, 17.679], [-3.564, 11.467, 17.684], [-1.26, 4.818, 19.026], [2.421, 3.747, 19.012], [-4.027, 9.594, 18.998], [-4.957, 5.871, 18.998], [-7.726, 10.674, 19.007], [1.961, 1.883, 20.354], [-3.572, 11.463, 20.318], [-0.806, 6.689, 20.357], [-1.71, 2.937, 20.352], [-4.492, 7.734, 20.339], [0.588, 4.27, 20.363], [-0.342, 0.55, 20.348], [-2.183, 9.064, 20.343], [-3.113, 5.363, 20.346], [-5.877, 10.134, 20.319]]}, "structure_relaxed_in_r2scan": {"lattice_angstrom": [[4.615, 2.664, 0.0], [-9.23, 10.658, 0.0], [1.558, 1.127, 36.26]], "species": ["Ni", "Ni", "Ni", "Ni", "Ni", "Si", "Si", "Si", "Si", "Si", "Si", "Si", "Si", "Si", "Si", "Ni", "Ni", "Ni", "Ni", "Ni", "Si", "Si", "Si", "Si", "Si", "Si", "Si", "Si", "Si", "C", "C", "C", "C", "C", "C", "C", "C", "C", "Si", "Si", "Si", "Si", "Si", "Si", "Si", "Si", "Si", "C", "C", "C", "C", "C", "C", "C", "C", "C", "Si", "Si", "Si", "Si", "Si", "Si", "Si", "Si", "Si", "C", "C", "C", "C", "C", "C", "C", "C", "C", "Si", "Si", "Si", "Si", "Si", "Si", "Si", "Si", "Si", "C", "C", "C", "C", "C", "C", "C", "C", "C", "Si", "Si", "Si", "Si", "Si", "Si", "Si", "Si", "Si", "C", "C", "C", "C", "C", "C", "C", "C", "C", "Si", "Si", "Si", "Si", "Si", "Si", "Si", "Si", "Si", "C", "C", "C", "C", "C", "C", "C", "C", "C", "Si", "Si", "Si", "Si", "Si", "Si", "Si", "Si", "Si", "C", "C", "C", "C", "C", "C", "C", "C", "C", "Si", "Si", "Si", "Si", "Si", "Si", "Si", "Si", "Si", "C", "C", "C", "C", "C", "C", "C", "C", "C", "Si", "Si", "Si", "Si", "Si", "Si", "Si", "Si", "Si", "Ni", "Ni", "Ni", "Ni", "Ni", "Si", "Si", "Si", "Si", "Si", "Si", "Si", "Si", "Si", "Si", "Ni", "Ni", "Ni", "Ni", "Ni", "Si", "Si", "Si", "Si", "Si", "Si", "Si", "Si", "Si", "Si", "Ni", "Ni", "Ni", "Ni", "Ni", "Si", "Si", "Si", "Si", "Si", "Si", "Si", "Si", "Si", "Si", "Ni", "Ni", "Ni", "Ni", "Ni", "Si", "Si", "Si", "Si", "Si", "Si", "Si", "Si", "Si", "Si"], "cartesian_positions_angstrom": [[-0.519, 5.025, -14.65], [-6.987, 10.876, -14.671], [-4.212, 6.123, -14.579], [-3.295, 9.809, -14.667], [3.199, 3.946, -14.583], [-7.453, 9.025, -13.322], [-2.344, 5.521, -13.24], [-5.131, 10.341, -13.318], [-0.027, 6.881, -13.249], [-1.0, 3.193, -13.24], [1.337, 4.521, -13.245], [2.785, 2.025, -13.228], [0.421, 0.693, -13.202], [-1.461, 9.384, -13.218], [-3.802, 8.004, -13.201], [0.903, 2.622, -12.239], [-1.889, 7.452, -12.239], [-5.674, 8.61, -12.015], [-2.836, 3.687, -11.957], [-4.609, 12.097, -12.016], [1.491, 4.349, -10.46], [2.98, 1.841, -10.455], [-0.102, 7.107, -10.458], [-4.59, 9.745, -10.369], [-1.53, 9.653, -10.455], [-3.052, 7.104, -10.377], [0.012, 1.798, -10.376], [-7.699, 9.803, -10.368], [-1.549, 4.434, -10.261], [-6.177, 8.851, -9.825], [-1.552, 6.183, -9.681], [1.468, 6.176, -9.814], [-4.652, 11.54, -9.826], [3.069, 3.577, -9.784], [-4.598, 6.196, -9.784], [-3.081, 8.883, -9.728], [-7.691, 11.541, -9.727], [-0.036, 3.558, -9.682], [3.072, 3.563, -7.883], [1.52, 6.206, -7.887], [-4.624, 11.558, -7.896], [-6.148, 8.866, -7.896], [-1.533, 6.207, -7.824], [-4.608, 6.207, -7.883], [-3.074, 8.889, -7.858], [-7.683, 11.544, -7.857], [-0.006, 3.562, -7.825], [-3.082, 5.315, -7.248], [-3.081, 10.672, -7.266], [-6.142, 10.646, -7.266], [0.006, 5.332, -7.211], [-4.615, 7.987, -7.261], [4.61, 2.667, -7.261], [-1.553, 2.666, -7.248], [-1.536, 7.997, -7.24], [1.543, 2.664, -7.241], [-6.146, 10.652, -5.358], [-4.616, 7.991, -5.356], [-3.078, 10.666, -5.358], [-3.081, 5.323, -5.348], [-1.537, 7.997, -5.348], [-1.545, 2.664, -5.348], [0.006, 5.332, -5.331], [-0.002, -0.0, -5.356], [1.543, 2.664, -5.348], [1.542, 0.884, -4.729], [-6.152, 8.88, -4.726], [-4.615, 11.548, -4.726], [-4.614, 6.218, -4.721], [-3.078, 8.886, -4.729], [1.54, 6.218, -4.71], [-1.541, 6.218, -4.72], [3.079, 3.552, -4.721], [-0.0, 3.549, -4.72], [1.538, 0.888, -2.831], [-6.153, 8.882, -2.831], [-4.615, 11.546, -2.831], [-4.615, 6.217, -2.831], [-3.077, 8.882, -2.831], [1.538, 6.217, -2.831], [-1.538, 6.217, -2.831], [3.077, 3.553, -2.831], [0.0, 3.553, -2.831], [0.0, 1.776, -2.204], [-7.692, 9.77, -2.204], [-6.153, 12.434, -2.204], [-1.538, 9.77, -2.204], [-4.615, 9.77, -2.204], [0.0, 7.105, -2.204], [-3.077, 7.105, -2.204], [1.538, 4.441, -2.204], [-1.538, 4.441, -2.204], [0.0, 1.776, -0.317], [-7.692, 9.77, -0.317], [-6.153, 12.434, -0.317], [-1.538, 9.77, -0.317], [-4.615, 9.77, -0.317], [0.0, 7.105, -0.317], [-3.077, 7.105, -0.317], [1.538, 4.441, -0.317], [-1.538, 4.441, -0.317], [-6.153, 10.658, 0.307], [-4.615, 7.993, 0.307], [-3.077, 10.658, 0.307], [-3.077, 5.329, 0.307], [-1.538, 7.993, 0.307], [-1.538, 2.664, 0.307], [0.0, 5.329, 0.307], [0.0, 0.0, 0.307], [1.538, 2.664, 0.307], [-6.153, 10.658, 2.2], [-4.615, 7.993, 2.2], [-3.077, 10.658, 2.2], [-3.077, 5.329, 2.2], [-1.538, 7.993, 2.2], [-1.538, 2.664, 2.2], [0.0, 5.329, 2.2], [0.0, 0.0, 2.2], [1.538, 2.664, 2.2], [0.0, 1.776, 2.831], [-7.692, 9.77, 2.831], [-6.153, 12.434, 2.831], [-1.538, 9.77, 2.831], [-4.615, 9.77, 2.831], [0.0, 7.105, 2.831], [-3.077, 7.105, 2.831], [1.538, 4.441, 2.831], [-1.538, 4.441, 2.831], [0.001, 1.772, 4.721], [-7.692, 9.76, 4.722], [-6.151, 12.447, 4.724], [-1.545, 9.762, 4.717], [-4.624, 9.768, 4.727], [0.001, 7.104, 4.719], [-3.081, 7.103, 4.712], [1.543, 4.442, 4.73], [-1.528, 4.429, 4.719], [1.546, 0.884, 5.326], [-6.16, 8.863, 5.353], [-4.625, 11.553, 5.358], [-4.617, 6.22, 5.335], [-3.087, 8.88, 5.345], [1.546, 6.223, 5.344], [-1.545, 6.205, 5.319], [3.078, 3.567, 5.378], [0.017, 3.53, 5.36], [-7.666, 11.526, 7.197], [-1.544, 6.2, 7.198], [-3.072, 3.569, 7.236], [-4.627, 6.219, 7.223], [-3.095, 8.868, 7.238], [-6.168, 8.844, 7.25], [-4.638, 11.553, 7.255], [0.038, 3.526, 7.265], [3.093, 3.591, 7.294], [0.028, 5.307, 7.766], [-1.547, 7.978, 7.789], [-6.159, 10.603, 7.84], [0.018, 0.044, 7.861], [-3.122, 10.655, 7.873], [-3.097, 5.343, 7.873], [-4.623, 7.976, 7.889], [1.613, 2.62, 7.913], [-1.538, 2.716, 7.927], [-0.316, 5.363, 9.604], [-1.201, 7.606, 9.604], [0.286, 0.262, 9.734], [-6.382, 10.443, 9.731], [-3.464, 10.51, 9.746], [1.844, 2.141, 9.767], [-1.52, 3.255, 9.791], [-4.441, 8.263, 9.789], [-3.46, 5.423, 9.772], [-5.422, 12.078, 10.98], [-6.38, 8.482, 11.065], [1.168, 6.149, 11.114], [-2.783, 7.239, 11.109], [0.108, 2.286, 11.128], [-2.191, 9.15, 12.262], [0.609, 4.259, 12.306], [-0.816, 6.686, 12.329], [-3.607, 11.521, 12.359], [-4.585, 7.799, 12.351], [-5.892, 10.248, 12.383], [-1.683, 2.902, 12.384], [-0.352, 0.513, 12.416], [-3.102, 5.364, 12.374], [1.972, 1.907, 12.405], [-1.236, 4.799, 13.721], [-4.044, 9.659, 13.722], [-4.98, 5.909, 13.712], [-7.732, 10.699, 13.778], [2.434, 3.73, 13.766], [1.952, 1.894, 15.076], [-3.565, 11.487, 15.042], [-0.803, 6.692, 14.992], [-1.717, 2.954, 15.028], [-4.498, 7.771, 15.004], [0.582, 4.282, 15.025], [-0.343, 0.562, 15.065], [-2.201, 9.092, 14.994], [-3.114, 5.355, 14.989], [-5.88, 10.15, 15.04], [1.043, 6.161, 16.334], [0.104, 2.432, 16.388], [-6.338, 8.277, 16.356], [-2.65, 7.209, 16.33], [-5.416, 12.005, 16.368], [-0.346, 0.557, 17.684], [-5.877, 10.136, 17.676], [-3.105, 5.35, 17.666], [0.575, 4.307, 17.678], [-2.179, 9.069, 17.655], [-1.74, 2.977, 17.684], [1.964, 1.894, 17.684], [-4.49, 7.74, 17.653], [-0.801, 6.686, 17.659], [-3.569, 11.476, 17.671], [-1.262, 4.838, 19.027], [2.424, 3.762, 18.977], [-4.021, 9.594, 18.981], [-4.952, 5.881, 18.969], [-7.729, 10.684, 18.992], [1.957, 1.899, 20.328], [-3.578, 11.472, 20.296], [-0.815, 6.714, 20.346], [-1.717, 2.943, 20.339], [-4.492, 7.737, 20.324], [0.596, 4.271, 20.344], [-0.348, 0.565, 20.33], [-2.178, 9.068, 20.322], [-3.122, 5.376, 20.339], [-5.878, 10.135, 20.296]]}}, {"contact_face": "(100)", "contact_strains_percent": [-1.1, -4.8], "area_angstrom2": 41.0, "formula": "C40Ni17Si74", "electron_barrier_eV": 0.91, "hole_barrier_eV": 2.0, "interface_energy_J_per_m2": 1.53, "rough_electron_barrier_at_the_opposite_face_eV": 1.07, "k_mesh": [6, 4, 1], "largest_force_eV_per_angstrom": 0.083, "relaxation_settled": true, "thickest_mixed_layer_angstrom": 0.0, "contact_atoms": 46, "contact_atoms_over_3.6_angstrom_from_the_semiconductors": 30, "structure_from_the_learned_potential": {"lattice_angstrom": [[4.615, 2.664, 0.0], [-6.153, 5.329, 0.0], [-0.27, -1.172, 36.294]], "species": ["Si", "Si", "Si", "Si", "Si", "Si", "Ni", "Ni", "Ni", "Ni", "Si", "Si", "Si", "Si", "Si", "Si", "Si", "Si", "Si", "Si", "C", "C", "C", "C", "C", "Si", "Si", "Si", "Si", "Si", "C", "C", "C", "C", "C", "Si", "Si", "Si", "Si", "Si", "C", "C", "C", "C", "C", "Si", "Si", "Si", "Si", "Si", "C", "C", "C", "C", "C", "Si", "Si", "Si", "Si", "Si", "C", "C", "C", "C", "C", "Si", "Si", "Si", "Si", "Si", "C", "C", "C", "C", "C", "Si", "Si", "Si", "Si", "Si", "C", "C", "C", "C", "C", "Si", "Si", "Si", "Si", "Si", "C", "C", "C", "C", "C", "Si", "Si", "Si", "Si", "Si", "Ni", "Ni", "Ni", "Ni", "Si", "Si", "Si", "Si", "Si", "Si", "Ni", "Ni", "Ni", "Si", "Si", "Si", "Si", "Si", "Si", "Ni", "Ni", "Ni", "Si", "Si", "Si", "Si", "Si", "Si", "Ni", "Ni", "Ni"], "cartesian_positions_angstrom": [[-1.85, 4.743, -15.532], [1.797, 3.97, -15.508], [-3.105, 7.013, -15.494], [0.48, 6.131, -15.489], [-0.517, 2.589, -15.468], [-5.398, 5.692, -15.298], [-1.371, 6.414, -14.175], [1.34, 2.285, -14.127], [-2.331, 3.046, -14.026], [-5.482, 5.677, -12.868], [-4.18, 3.781, -12.795], [-0.532, 2.26, -12.761], [3.164, 1.922, -12.756], [-1.368, 4.655, -12.687], [1.386, 4.07, -12.681], [-4.61, 4.429, -10.449], [-0.049, 1.787, -10.408], [3.08, 1.783, -10.406], [-1.539, 4.463, -10.362], [1.536, 4.4, -10.352], [1.53, 0.891, -9.822], [-3.072, 3.542, -9.785], [-1.535, 6.235, -9.772], [3.075, 3.541, -9.741], [-0.014, 3.553, -9.733], [1.536, 0.89, -7.892], [-3.077, 3.552, -7.872], [-1.532, 6.229, -7.872], [3.08, 3.551, -7.854], [-0.004, 3.55, -7.849], [-3.076, 5.334, -7.27], [1.539, 2.66, -7.251], [0.0, 5.333, -7.25], [0.007, 0.005, -7.249], [-1.543, 2.664, -7.243], [-3.076, 5.331, -5.358], [-1.54, 2.665, -5.346], [0.001, 5.332, -5.349], [0.005, 0.002, -5.349], [1.54, 2.662, -5.35], [1.541, 0.888, -4.722], [-3.077, 3.556, -4.722], [-1.539, 6.218, -4.724], [3.078, 3.552, -4.722], [0.001, 3.553, -4.723], [1.538, 0.888, -2.831], [-3.077, 3.553, -2.831], [-1.538, 6.217, -2.831], [3.077, 3.553, -2.831], [0.0, 3.553, -2.831], [0.0, 1.776, -2.204], [-4.615, 4.441, -2.204], [-3.077, 7.105, -2.204], [1.538, 4.441, -2.204], [-1.538, 4.441, -2.204], [0.0, 1.776, -0.317], [-4.615, 4.441, -0.317], [-3.077, 7.105, -0.317], [1.538, 4.441, -0.317], [-1.538, 4.441, -0.317], [-3.077, 5.329, 0.307], [-1.538, 2.664, 0.307], [0.0, 5.329, 0.307], [0.0, 0.0, 0.307], [1.538, 2.664, 0.307], [-3.077, 5.329, 2.2], [-1.538, 2.664, 2.2], [0.0, 5.329, 2.2], [0.0, 0.0, 2.2], [1.538, 2.664, 2.2], [0.0, 1.776, 2.831], [-4.615, 4.441, 2.831], [-3.077, 7.105, 2.831], [1.538, 4.441, 2.831], [-1.538, 4.441, 2.831], [-0.007, 1.77, 4.718], [-4.616, 4.441, 4.714], [-3.08, 7.108, 4.729], [1.547, 4.436, 4.716], [-1.535, 4.437, 4.702], [1.528, 0.891, 5.354], [-3.07, 3.553, 5.326], [-1.539, 6.206, 5.343], [3.078, 3.553, 5.4], [0.004, 3.549, 5.323], [0.013, 3.552, 7.191], [-3.07, 3.56, 7.197], [-1.539, 6.179, 7.222], [1.517, 0.894, 7.239], [3.074, 3.555, 7.327], [0.039, 5.306, 7.814], [-3.114, 5.336, 7.84], [-1.532, 7.935, 7.885], [-1.527, 2.723, 7.875], [1.515, 2.668, 7.9], [-1.283, 7.503, 9.705], [-3.413, 5.118, 9.692], [0.283, 5.427, 9.698], [-1.294, 3.079, 9.748], [1.177, 2.795, 9.778], [-1.61, 5.399, 10.989], [1.98, 4.532, 11.111], [1.12, 0.952, 11.168], [3.26, 2.336, 11.247], [-2.092, 3.631, 12.482], [0.182, 4.98, 12.48], [-0.763, 1.492, 12.484], [-0.99, 7.18, 12.556], [-3.344, 5.767, 12.577], [1.414, 2.776, 12.571], [3.311, 2.311, 13.89], [-0.338, 3.225, 13.954], [-3.87, 4.027, 13.977], [0.21, 4.955, 15.336], [-0.809, 1.414, 15.282], [-3.365, 5.854, 15.272], [-1.062, 7.184, 15.3], [-2.097, 3.624, 15.335], [1.504, 2.75, 15.27], [1.001, 0.976, 16.65], [-1.602, 5.418, 16.685], [2.019, 4.499, 16.692], [-2.103, 3.628, 18.062], [1.518, 2.732, 18.072], [-1.065, 7.191, 18.056], [-3.376, 5.858, 18.087], [0.206, 4.961, 18.045], [-0.789, 1.4, 18.052], [3.332, 2.31, 19.459], [-3.921, 4.063, 19.428], [-0.293, 3.181, 19.402]]}, "structure_relaxed_in_r2scan": {"lattice_angstrom": [[4.615, 2.664, 0.0], [-6.153, 5.329, 0.0], [-0.267, -1.16, 36.373]], "species": ["Si", "Si", "Si", "Si", "Si", "Si", "Ni", "Ni", "Ni", "Ni", "Si", "Si", "Si", "Si", "Si", "Si", "Si", "Si", "Si", "Si", "C", "C", "C", "C", "C", "Si", "Si", "Si", "Si", "Si", "C", "C", "C", "C", "C", "Si", "Si", "Si", "Si", "Si", "C", "C", "C", "C", "C", "Si", "Si", "Si", "Si", "Si", "C", "C", "C", "C", "C", "Si", "Si", "Si", "Si", "Si", "C", "C", "C", "C", "C", "Si", "Si", "Si", "Si", "Si", "C", "C", "C", "C", "C", "Si", "Si", "Si", "Si", "Si", "C", "C", "C", "C", "C", "Si", "Si", "Si", "Si", "Si", "C", "C", "C", "C", "C", "Si", "Si", "Si", "Si", "Si", "Ni", "Ni", "Ni", "Ni", "Si", "Si", "Si", "Si", "Si", "Si", "Ni", "Ni", "Ni", "Si", "Si", "Si", "Si", "Si", "Si", "Ni", "Ni", "Ni", "Si", "Si", "Si", "Si", "Si", "Si", "Ni", "Ni", "Ni"], "cartesian_positions_angstrom": [[-1.854, 4.735, -15.568], [1.789, 3.965, -15.535], [-3.11, 6.998, -15.503], [0.463, 6.115, -15.506], [-0.517, 2.585, -15.485], [-5.411, 5.676, -15.312], [-1.382, 6.385, -14.185], [1.336, 2.284, -14.158], [-2.339, 3.05, -14.071], [-5.503, 5.66, -12.846], [-4.198, 3.738, -12.801], [-0.507, 2.282, -12.771], [3.149, 1.902, -12.769], [-1.366, 4.629, -12.683], [1.442, 4.067, -12.7], [-4.617, 4.432, -10.454], [-0.047, 1.796, -10.414], [3.078, 1.784, -10.411], [-1.538, 4.467, -10.361], [1.542, 4.404, -10.363], [1.526, 0.895, -9.811], [-3.074, 3.547, -9.773], [-1.537, 6.239, -9.755], [3.081, 3.544, -9.731], [-0.01, 3.56, -9.722], [1.534, 0.892, -7.893], [-3.076, 3.554, -7.875], [-1.533, 6.232, -7.873], [3.082, 3.553, -7.859], [-0.003, 3.556, -7.852], [-3.077, 5.336, -7.26], [1.539, 2.663, -7.242], [0.0, 5.337, -7.238], [0.006, 0.007, -7.236], [-1.542, 2.666, -7.233], [-3.078, 5.332, -5.358], [-1.541, 2.666, -5.347], [0.0, 5.333, -5.349], [0.003, 0.002, -5.349], [1.539, 2.662, -5.351], [1.54, 0.888, -4.716], [-3.077, 3.557, -4.716], [-1.54, 6.218, -4.718], [3.076, 3.553, -4.716], [0.0, 3.554, -4.717], [1.538, 0.888, -2.831], [-3.077, 3.553, -2.831], [-1.538, 6.217, -2.831], [3.077, 3.553, -2.831], [0.0, 3.553, -2.831], [0.0, 1.776, -2.204], [-4.615, 4.441, -2.204], [-3.077, 7.105, -2.204], [1.538, 4.441, -2.204], [-1.538, 4.441, -2.204], [0.0, 1.776, -0.317], [-4.615, 4.441, -0.317], [-3.077, 7.105, -0.317], [1.538, 4.441, -0.317], [-1.538, 4.441, -0.317], [-3.077, 5.329, 0.307], [-1.538, 2.664, 0.307], [0.0, 5.329, 0.307], [0.0, 0.0, 0.307], [1.538, 2.664, 0.307], [-3.077, 5.329, 2.2], [-1.538, 2.664, 2.2], [0.0, 5.329, 2.2], [0.0, 0.0, 2.2], [1.538, 2.664, 2.2], [0.0, 1.776, 2.831], [-4.615, 4.441, 2.831], [-3.077, 7.105, 2.831], [1.538, 4.441, 2.831], [-1.538, 4.441, 2.831], [-0.007, 1.773, 4.72], [-4.618, 4.443, 4.718], [-3.081, 7.111, 4.733], [1.547, 4.438, 4.72], [-1.536, 4.439, 4.705], [1.527, 0.893, 5.346], [-3.072, 3.557, 5.321], [-1.54, 6.206, 5.34], [3.079, 3.556, 5.392], [0.004, 3.551, 5.317], [0.012, 3.553, 7.189], [-3.073, 3.56, 7.197], [-1.542, 6.182, 7.223], [1.521, 0.896, 7.236], [3.072, 3.559, 7.326], [0.034, 5.308, 7.805], [-3.114, 5.338, 7.836], [-1.532, 7.941, 7.875], [-1.528, 2.724, 7.867], [1.518, 2.666, 7.887], [-1.252, 7.52, 9.694], [-3.426, 5.097, 9.694], [0.261, 5.395, 9.702], [-1.305, 3.094, 9.746], [1.175, 2.796, 9.765], [-1.618, 5.391, 10.981], [1.969, 4.536, 11.092], [1.145, 0.976, 11.157], [3.309, 2.315, 11.264], [-2.091, 3.632, 12.48], [0.185, 4.986, 12.458], [-0.758, 1.502, 12.474], [-0.964, 7.178, 12.545], [-3.345, 5.744, 12.57], [1.42, 2.794, 12.548], [3.317, 2.304, 13.89], [-0.339, 3.226, 13.947], [-3.869, 4.009, 13.989], [0.21, 4.944, 15.374], [-0.816, 1.412, 15.295], [-3.363, 5.852, 15.281], [-1.066, 7.177, 15.322], [-2.1, 3.615, 15.365], [1.508, 2.757, 15.284], [1.01, 0.976, 16.671], [-1.612, 5.415, 16.717], [2.021, 4.488, 16.736], [-2.112, 3.627, 18.102], [1.518, 2.726, 18.118], [-1.07, 7.192, 18.088], [-3.382, 5.859, 18.136], [0.197, 4.962, 18.087], [-0.781, 1.4, 18.089], [3.339, 2.31, 19.509], [-3.932, 4.064, 19.472], [-0.297, 3.183, 19.437]]}}], "run_times": ["structure search with the learned potential PET-MAD, 4 runs (113 to 233 atoms): 650 to 1,392 s each on 16 vCPUs (AMD EPYC).", "r²SCAN relaxation in our DFT code, 2 runs (131 to 233 atoms): 90 to 383 s each on 16 vCPUs (AMD EPYC).", "r²SCAN single point in our DFT code (233 atoms): 1,392 s on 16 vCPUs (AMD EPYC).", "r²SCAN single point in our DFT code (131 atoms): 134 s on 16 vCPUs (AMD EPYC)."]}